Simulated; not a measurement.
{"material": "amorphous SiO₂/largely crystalline HfO₂ with an oxide layer of Tl", "family": "dipole layers between amorphous silica and largely crystalline hafnia", "design": {"dopant": "Tl", "codopant": null, "share": 50}, "added_cations_1e14_per_cm2": {"Tl": 7.26}, "method": "Learned potentials made this structure. NEP89 quenched the two films, and PET-MAD relaxed them, and then, with every mass set to 25 u, melted the middle of the stack at 5000 K, held it at 3200 K for 4.5 ps, cooled it to 1400 K in 9 ps and then to 100 K, and relaxed it. r²SCAN at 500 eV (PAW, Γ point, dipole correction) then relaxed it for up to 12 steps, towards 0.12 eV/Å. Atoms tagged 0 stayed where the potentials put them, and those tagged 2 moved as one body. The undoped stacks' and crystalline oxides' values were calculated beforehand in the DFT code, with the same PAW files. A threshold shift is the vacuum step of a blank, which is the same stack with a layer of HfO₂, less this stack's.", "check_against_measurements": "This method missed its check: for six elements, differences between mean shifts were 0.32 V off, where 0.25 was allowed and predicting no change gives 0.44. That supports a large change's direction, and not its size. The other quantities are unchecked. No measured shift was compared for Tl.", "limits": "There is no silicon channel, gate metal or fixed charge, and the layer was put at the interface by hand. The potentials have no explicit long-range electrostatics. PET-MAD's energies favour large dipoles more than r²SCAN's do, so it probably exaggerates differences between layers. The slab's free faces can set its gap. The melt's height is fixed by an assumed volume for each oxide, which the added thickness mostly repeats.", "note": "This is one small glass. Its step scatters from glass to glass by 0.6 to 1.2 V, depending on the layer, so only the mean of many is a prediction. A state's shares are as the DFT code divides it among the atoms, and another division would give other shares.", "zero_of_the_shifts": "The blank only adds HfO₂ to HfO₂, which should shift nothing, yet its vacuum step lies 0.26 ± 0.05 V from that of the stack with no layer, for an unknown cause. So the zero of these shifts is unsure by about that much, and those from the blank were mostly more negative than the measured ones.", "threshold_shift_of_all_cells_V": {"mean": -1.111, "standard_error": 0.082, "cells": 122, "mean_from_the_stack_with_no_layer": -0.859}, "r2SCAN": {"vacuum_step_hafnia_less_silica_eV": -0.995, "slab_gap_eV": 2.891, "highest_filled_state_shares": {"O": 0.59, "Si": 0.0, "Hf": 0.04, "Tl": 0.36}, "lowest_empty_state_shares": {"O": 0.3, "Si": 0.02, "Hf": 0.03, "Tl": 0.65}, "threshold_shift_V": -0.846, "largest_force_left_eV_per_angstrom": 0.18, "dopants": {"Tl": {"effective_coordination_number": 3.16, "oxygen_bond_angstrom": 2.554, "share_of_its_oxygens_on_Si": 0.57, "share_of_its_oxygens_on_Hf": 0.43}}, "Si_O_Si_bridges": 45, "oxygens_on_one_Si": 6, "O_O_bonds": 0}, "structure_from_the_learned_potentials": {"cell_angstrom": [10.5, 10.5, 30.0], "elements": "O Si O Si O O Si Si O Si O Si O O O O Si O O O O Si Si O O O Si O O O O O Si O O O O Si O O O O Si O O Si Si Si O O O Si O O Si O O O O O O Si Si O O O O O Si Si Si Si O Hf O O Hf O O O Hf Hf O O O Hf O Hf O Hf O O Hf O O O O Hf O O O O O Hf Hf O O Hf Hf O O Hf Hf O Hf O O Hf O O O O O O O O Hf O Hf O Hf O O O O O O Hf O O O Hf Hf Hf Tl O Tl Tl O Tl Tl O Tl Tl Tl O", "tags": "001110000111110001010111100110010101011101101011111100110110000000000011112222222112121111212222121111112121222222222121111222211122121211112111111111111111", "positions_angstrom": [[10.264, 2.8, 5.744], [2.263, 7.018, 7.288], [5.342, 9.17, 15.477], [7.685, 0.593, 12.307], [3.854, 6.742, 11.209], [3.798, 2.827, 8.533], [10.419, 5.594, 7.784], [8.931, 3.667, 6.253], [3.517, 6.931, 6.285], [4.973, 7.694, 11.854], [6.022, 3.083, 10.076], [4.493, 2.461, 10.009], [7.037, 2.091, 12.257], [4.668, 0.891, 10.428], [2.628, 7.058, 8.869], [5.298, 7.05, 8.109], [6.586, 6.3, 8.701], [9.269, 0.962, 12.374], [7.691, 7.498, 8.766], [8.675, 6.69, 11.011], [1.378, 5.684, 7.105], [0.35, 1.064, 12.385], [2.302, 0.398, 14.36], [8.75, 2.716, 10.169], [0.872, 0.311, 11.082], [4.754, 1.205, 6.592], [3.985, 2.627, 6.929], [7.236, 0.005, 10.833], [0.819, 0.203, 13.693], [5.816, 10.239, 8.562], [1.142, 0.468, 6.374], [5.334, 8.793, 10.734], [9.658, 3.0, 8.814], [7.246, 10.243, 13.56], [2.437, 2.69, 6.38], [2.998, 3.912, 13.596], [10.167, 6.987, 8.56], [7.275, 5.962, 11.423], [1.394, 5.818, 11.029], [6.347, 6.88, 12.389], [7.506, 3.908, 5.466], [1.772, 8.407, 10.904], [5.775, 10.23, 10.166], [3.308, 9.922, 7.684], [1.118, 2.498, 12.4], [5.055, 7.336, 6.522], [0.751, 9.464, 10.244], [9.073, 7.516, 9.636], [6.311, 5.757, 10.156], [2.143, 1.276, 15.674], [9.715, 8.866, 10.269], [4.096, 8.433, 14.756], [1.452, 8.335, 6.78], [1.031, 9.946, 8.781], [2.391, 6.903, 10.483], [3.488, 2.974, 11.168], [5.306, 8.948, 6.298], [3.677, 7.02, 15.379], [7.622, 4.464, 11.869], [5.923, 6.235, 5.656], [10.247, 4.506, 8.966], [1.723, 9.815, 7.359], [6.281, 4.722, 6.228], [6.855, 5.044, 7.717], [4.933, 3.802, 6.3], [8.547, 2.899, 7.635], [9.44, 5.187, 6.562], [0.447, 2.175, 8.229], [0.943, 2.064, 6.659], [4.836, 10.209, 7.257], [2.785, 2.69, 12.61], [7.366, 3.08, 11.014], [2.438, 5.56, 18.768], [0.56, 9.418, 19.285], [0.65, 6.494, 24.47], [0.645, 8.936, 24.532], [9.4, 2.548, 24.109], [2.396, 6.543, 22.512], [4.145, 6.493, 24.469], [2.397, 1.296, 22.528], [2.396, 7.789, 24.101], [4.02, 4.234, 19.13], [7.652, 0.06, 20.918], [9.396, 9.268, 22.718], [6.431, 7.8, 18.602], [5.899, 2.548, 24.109], [4.104, 0.104, 20.883], [5.874, 1.142, 20.356], [7.372, 2.51, 20.146], [2.439, 6.955, 20.342], [5.893, 6.547, 22.511], [3.758, 3.31, 17.314], [0.649, 5.131, 22.993], [2.397, 4.014, 22.712], [7.648, 8.936, 24.534], [0.647, 3.693, 24.528], [9.355, 0.198, 18.886], [9.397, 7.792, 24.102], [6.266, 0.127, 18.729], [4.226, 7.79, 20.307], [7.734, 5.412, 20.828], [7.75, 3.538, 17.219], [1.994, 0.554, 18.634], [9.394, 6.82, 20.434], [4.147, 10.382, 23.01], [0.658, 0.409, 20.85], [9.4, 6.544, 22.515], [0.594, 4.484, 18.961], [7.648, 10.384, 23.012], [5.898, 4.019, 22.714], [7.648, 1.251, 24.486], [2.398, 2.546, 24.11], [0.647, 10.383, 23.01], [9.401, 4.014, 22.71], [7.65, 5.13, 22.991], [0.65, 1.249, 24.486], [4.145, 8.934, 24.53], [9.194, 1.44, 20.412], [4.148, 1.248, 24.485], [2.045, 3.06, 19.476], [4.049, 5.327, 20.875], [0.731, 3.574, 17.136], [9.382, 5.566, 18.755], [5.898, 9.272, 22.722], [7.651, 3.693, 24.524], [5.898, 1.3, 22.528], [5.896, 7.79, 24.101], [0.637, 8.091, 20.814], [7.686, 9.222, 19.209], [9.459, 8.213, 18.844], [4.147, 5.13, 22.993], [2.396, 9.269, 22.719], [9.75, 3.136, 19.606], [9.398, 1.295, 22.529], [7.666, 7.943, 20.776], [7.645, 6.496, 24.464], [4.389, 2.48, 20.052], [2.574, 1.339, 20.433], [0.639, 5.477, 20.804], [1.94, 8.159, 18.654], [4.146, 3.691, 24.526], [7.817, 4.158, 19.0], [2.139, 2.23, 17.362], [5.949, 6.732, 20.288], [1.536, 6.881, 16.495], [4.432, 8.396, 13.164], [1.02, 5.198, 13.239], [7.408, 8.256, 14.961], [5.871, 5.04, 18.958], [10.336, 8.154, 13.094], [4.303, 9.15, 17.962], [2.778, 9.427, 14.779], [5.818, 1.098, 15.182], [9.184, 3.168, 15.52], [4.835, 4.731, 15.147], [3.225, 1.221, 13.274]]}, "structure_after_r2SCAN": {"cell_angstrom": [10.5, 10.5, 30.0], "elements": "O Si O Si O O Si Si O Si O Si O O O O Si O O O O Si Si O O O Si O O O O O Si O O O O Si O O O O Si O O Si Si Si O O O Si O O Si O O O O O O Si Si O O O O O Si Si Si Si O Hf O O Hf O O O Hf Hf O O O Hf O Hf O Hf O O Hf O O O O Hf O O O O O Hf Hf O O Hf Hf O O Hf Hf O Hf O O Hf O O O O O O O O Hf O Hf O Hf O O O O O O Hf O O O Hf Hf Hf Tl O Tl Tl O Tl Tl O Tl Tl Tl O", "tags": "001110000111110001010111100110010101011101101011111100110110000000000011112222222112121111212222121111112121222222222121111222211122121211112111111111111111", "positions_angstrom": [[10.264, 2.8, 5.744], [2.263, 7.018, 7.288], [5.369, 9.26, 15.44], [7.767, 0.566, 12.231], [3.839, 6.754, 11.226], [3.798, 2.827, 8.533], [10.419, 5.594, 7.784], [8.931, 3.667, 6.253], [3.517, 6.931, 6.285], [4.897, 7.755, 11.89], [6.054, 3.09, 10.091], [4.504, 2.531, 10.014], [7.13, 2.075, 12.279], [4.639, 0.957, 10.434], [2.628, 7.058, 8.869], [5.298, 7.05, 8.109], [6.586, 6.3, 8.701], [9.356, 0.9, 12.168], [7.691, 7.498, 8.766], [8.64, 6.715, 11.01], [1.378, 5.684, 7.105], [0.423, 1.17, 12.29], [2.295, 0.905, 14.454], [8.755, 2.757, 10.177], [1.052, 0.214, 11.172], [4.754, 1.205, 6.592], [3.985, 2.627, 6.929], [7.21, 0.029, 10.784], [0.836, 0.596, 13.766], [5.816, 10.239, 8.562], [1.142, 0.468, 6.374], [5.248, 8.876, 10.79], [9.658, 3.0, 8.814], [7.462, 10.143, 13.488], [2.437, 2.69, 6.38], [2.666, 4.321, 13.432], [10.167, 6.987, 8.56], [7.23, 6.002, 11.435], [1.432, 5.689, 10.914], [6.295, 6.947, 12.384], [7.506, 3.908, 5.466], [1.728, 8.31, 10.9], [5.726, 10.277, 10.167], [3.308, 9.922, 7.684], [1.076, 2.643, 12.122], [5.055, 7.336, 6.522], [0.782, 9.431, 10.255], [9.073, 7.534, 9.638], [6.293, 5.77, 10.156], [2.049, 1.815, 15.744], [9.719, 8.89, 10.262], [4.0, 8.724, 14.778], [1.452, 8.335, 6.78], [1.031, 9.946, 8.781], [2.386, 6.848, 10.469], [3.556, 3.179, 11.145], [5.306, 8.948, 6.298], [3.356, 7.446, 15.486], [7.577, 4.5, 11.899], [5.923, 6.235, 5.656], [10.247, 4.506, 8.966], [1.723, 9.815, 7.359], [6.281, 4.722, 6.228], [6.855, 5.044, 7.717], [4.933, 3.802, 6.3], [8.547, 2.899, 7.635], [9.44, 5.187, 6.562], [0.447, 2.175, 8.229], [0.943, 2.064, 6.659], [4.836, 10.209, 7.257], [2.673, 3.038, 12.5], [7.382, 3.103, 11.041], [2.15, 6.418, 18.707], [0.3, 10.285, 19.282], [0.379, 7.402, 24.455], [0.373, 9.844, 24.516], [9.128, 3.456, 24.094], [2.124, 7.452, 22.496], [3.874, 7.401, 24.453], [2.125, 2.204, 22.512], [2.124, 8.698, 24.085], [3.745, 5.099, 19.086], [7.384, 0.943, 20.903], [9.125, 10.176, 22.703], [6.196, 8.646, 18.586], [5.627, 3.456, 24.094], [3.837, 0.996, 20.87], [5.605, 2.02, 20.337], [7.107, 3.373, 20.082], [2.167, 7.81, 20.309], [5.622, 7.456, 22.496], [3.489, 4.133, 17.274], [0.378, 6.039, 22.978], [2.125, 4.922, 22.697], [7.376, 9.844, 24.518], [0.376, 4.601, 24.513], [9.094, 1.08, 18.864], [9.125, 8.7, 24.087], [5.993, 0.983, 18.724], [3.955, 8.654, 20.251], [7.472, 6.294, 20.806], [7.546, 4.484, 17.181], [1.745, 1.4, 18.642], [9.136, 7.686, 20.413], [3.875, 11.291, 22.994], [0.388, 1.287, 20.839], [9.128, 7.452, 22.499], [0.328, 5.316, 18.912], [7.377, 11.292, 22.997], [5.627, 4.927, 22.699], [7.377, 2.159, 24.471], [2.126, 3.454, 24.094], [0.375, 11.291, 22.995], [9.129, 4.922, 22.695], [7.379, 6.038, 22.976], [0.379, 2.157, 24.471], [3.874, 9.842, 24.515], [8.926, 2.312, 20.397], [3.877, 2.156, 24.47], [1.801, 3.919, 19.431], [3.752, 6.197, 20.835], [0.461, 4.3, 17.119], [9.134, 6.436, 18.736], [5.627, 10.18, 22.707], [7.379, 4.601, 24.509], [5.626, 2.208, 22.512], [5.625, 8.698, 24.085], [0.377, 8.971, 20.806], [7.422, 10.09, 19.206], [9.195, 9.082, 18.836], [3.875, 6.038, 22.978], [2.124, 10.177, 22.704], [9.485, 4.019, 19.63], [9.126, 2.203, 22.513], [7.395, 8.824, 20.774], [7.374, 7.404, 24.449], [4.13, 3.358, 20.021], [2.314, 2.224, 20.428], [0.383, 6.344, 20.764], [1.656, 9.013, 18.62], [3.875, 4.599, 24.51], [7.551, 5.042, 18.985], [1.91, 2.998, 17.312], [5.678, 7.602, 20.263], [1.234, 7.706, 16.496], [4.295, 8.428, 13.202], [0.621, 5.466, 13.014], [7.254, 8.032, 15.111], [5.605, 5.901, 18.95], [9.972, 8.638, 13.327], [4.053, 9.983, 17.88], [2.934, 9.98, 14.82], [5.998, 1.124, 15.006], [8.886, 3.591, 15.642], [4.461, 5.158, 15.012], [3.198, 1.697, 13.346]]}, "run_times": ["melt and quench of 2 cells with the learned potential PET-MAD, 64 runs (156 atoms): 1,839 to 5,260 s each on 4 vCPUs (AMD EPYC, Intel Xeon).", "r²SCAN relaxation, 122 runs (156 atoms): 89 to 1,435 s each on 16 vCPUs (AMD EPYC, Intel Xeon).", "HSE06 single point, 4 runs (156 atoms): 441 to 870 s each on 16 vCPUs (AMD EPYC, Intel Xeon)."]}